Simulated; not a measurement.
{"series": "The ions of ZrOClₙ, in the gas", "what_changes": "the number of Cl ligands, n", "about": "These values are gathered from the members' own records, and the series may have further members that aren't given here. A pair of members is compared in the methods that have both. The methods disagree on it if two put it in opposite orders, each by more than any stated margin, and it's otherwise too close to tell if one is within that margin. Signs are counted likewise. A percentage is null where the mean size is within the margin. Agreement between methods doesn't show that they're right.", "quantities": [{"quantity": "the vertical ionisation energy, in eV", "methods_and_checks": ["Single points in PySCF, in a triple-zeta basis with diffuse functions (quadruple zeta for CCSD(T)), on ωB97X-D3(BJ) structures, with a shared spin–orbit shift and, unless the value is vertical, zero-point energy. A member may never have been made. The check that follows covers only the members that are marked as within it. On 24 measured vertical ionisation energies of transition metals' compounds (d⁰ and d¹⁰ halides and oxides, metallocenes and two carbonyls), ωB97M-V is off by a mean of 0.22 eV (2.3%), which passes the limit of 5% that was set beforehand, as do its trends."], "members": [{"member": "ZrO", "note": "The methods disagree on the spin of ZrO: the triplet is lower in PBE0-D3(BJ) and r²SCAN-D4, by up to 0.09 eV. The relaxed ZrO is taken as the singlet in every method. The lowest state of ZrO⁺ at the neutral's structure differs from the neutral's by more than one electron's orbital, so a spectrum's first strong band may be another's. Its own record has more doubts.", "ωB97M-V": 6.7, "PBE0-D3(BJ)": 6.73, "r²SCAN-D4": 6.78, "B2GP-PLYP-D3(BJ)": 6.75, "CCSD(T)": 6.88}, {"member": "ZrOCl", "ωB97M-V": 7.22, "PBE0-D3(BJ)": 7.3, "r²SCAN-D4": 7.27, "B2GP-PLYP-D3(BJ)": 7.18, "CCSD(T)": 7.2}, {"member": "ZrOCl2", "ωB97M-V": 11.41, "PBE0-D3(BJ)": 11.04, "r²SCAN-D4": 10.79, "B2GP-PLYP-D3(BJ)": 11.69, "CCSD(T)": 11.6}], "agreement": {"margin": 0.05, "all methods": {"on_each_member's_sign": {"agree": 3, "disagree": 0}, "on_each_pair's_order": {"agree": 3, "disagree": 0}}, "PBE0-D3(BJ) against ωB97M-V": {"on_each_member's_sign": {"agree": 3, "disagree": 0}, "on_each_pair's_order": {"agree": 3, "disagree": 0}, "mean_difference": -0.0867, "mean_absolute_difference_as_percent_of_the_mean_size": 1.9, "mean_absolute_difference_in_changes_between_members_as_percent_of_their_mean_size": 9.6}, "r²SCAN-D4 against ωB97M-V": {"on_each_member's_sign": {"agree": 3, "disagree": 0}, "on_each_pair's_order": {"agree": 3, "disagree": 0}, "mean_difference": -0.163, "mean_absolute_difference_as_percent_of_the_mean_size": 3.0, "mean_absolute_difference_in_changes_between_members_as_percent_of_their_mean_size": 14.9}, "B2GP-PLYP-D3(BJ) against ωB97M-V": {"on_each_member's_sign": {"agree": 3, "disagree": 0}, "on_each_pair's_order": {"agree": 3, "disagree": 0}, "mean_difference": 0.0967, "mean_absolute_difference_as_percent_of_the_mean_size": 1.5, "mean_absolute_difference_in_changes_between_members_as_percent_of_their_mean_size": 6.8}, "CCSD(T) against ωB97M-V": {"on_each_member's_sign": {"agree": 3, "disagree": 0}, "on_each_pair's_order": {"agree": 3, "disagree": 0}, "mean_difference": 0.117, "mean_absolute_difference_as_percent_of_the_mean_size": 1.5, "mean_absolute_difference_in_changes_between_members_as_percent_of_their_mean_size": 4.5}}}, {"quantity": "the adiabatic ionisation energy, in eV", "methods_and_checks": ["Single points in PySCF, in a triple-zeta basis with diffuse functions (quadruple zeta for CCSD(T)), on ωB97X-D3(BJ) structures, with a shared spin–orbit shift and, unless the value is vertical, zero-point energy. A member may never have been made. Each ion has the lowest form that any start reached. Other isomers weren't searched for, and may lie lower. The check that follows covers only the members that are marked as within it. On 23 measured adiabatic ionisation energies of transition metals' compounds (small oxides, carbonyls, Cp compounds and three monofluorides), ωB97M-V is off by a mean of 0.22 eV (2.9%), which passes the limit of 5% that was set beforehand, as do its trends."], "members": [{"member": "ZrO", "note": "It's within the check. The methods disagree on the spin of ZrO: the triplet is lower in PBE0-D3(BJ) and r²SCAN-D4, by up to 0.09 eV. The relaxed ZrO is taken as the singlet in every method. In ωB97M-V, ZrO is a mixture of spins (⟨S²⟩ is 0.49, against 0.00 for a pure singlet), and no energy is corrected for that.", "ωB97M-V": 6.68, "PBE0-D3(BJ)": 6.71, "r²SCAN-D4": 6.77, "B2GP-PLYP-D3(BJ)": 6.76, "CCSD(T)": 6.89}, {"member": "ZrOCl", "ωB97M-V": 7.13, "PBE0-D3(BJ)": 7.2, "r²SCAN-D4": 7.21, "B2GP-PLYP-D3(BJ)": 7.16, "CCSD(T)": 7.16}, {"member": "ZrOCl2", "ωB97M-V": 10.61, "PBE0-D3(BJ)": 10.43, "r²SCAN-D4": 10.34, "B2GP-PLYP-D3(BJ)": 10.8, "CCSD(T)": 10.81}], "agreement": {"margin": 0.05, "all methods": {"on_each_member's_sign": {"agree": 3, "disagree": 0}, "on_each_pair's_order": {"agree": 3, "disagree": 0}}, "PBE0-D3(BJ) against ωB97M-V": {"on_each_member's_sign": {"agree": 3, "disagree": 0}, "on_each_pair's_order": {"agree": 3, "disagree": 0}, "mean_difference": -0.0267, "mean_absolute_difference_as_percent_of_the_mean_size": 1.1, "mean_absolute_difference_in_changes_between_members_as_percent_of_their_mean_size": 6.4}, "r²SCAN-D4 against ωB97M-V": {"on_each_member's_sign": {"agree": 3, "disagree": 0}, "on_each_pair's_order": {"agree": 3, "disagree": 0}, "mean_difference": -0.0333, "mean_absolute_difference_as_percent_of_the_mean_size": 1.8, "mean_absolute_difference_in_changes_between_members_as_percent_of_their_mean_size": 9.2}, "B2GP-PLYP-D3(BJ) against ωB97M-V": {"on_each_member's_sign": {"agree": 3, "disagree": 0}, "on_each_pair's_order": {"agree": 3, "disagree": 0}, "mean_difference": 0.1, "mean_absolute_difference_as_percent_of_the_mean_size": 1.2, "mean_absolute_difference_in_changes_between_members_as_percent_of_their_mean_size": 4.1}, "CCSD(T) against ωB97M-V": {"on_each_member's_sign": {"agree": 3, "disagree": 0}, "on_each_pair's_order": {"agree": 3, "disagree": 0}, "mean_difference": 0.147, "mean_absolute_difference_as_percent_of_the_mean_size": 1.8, "mean_absolute_difference_in_changes_between_members_as_percent_of_their_mean_size": 4.6}}}, {"quantity": "the adiabatic electron affinity, in eV", "methods_and_checks": ["Single points in PySCF, in a triple-zeta basis with diffuse functions (quadruple zeta for CCSD(T)), on ωB97X-D3(BJ) structures, with a shared spin–orbit shift and, unless the value is vertical, zero-point energy. A member may never have been made. Each ion has the lowest form that any start reached. Other isomers weren't searched for, and may lie lower. The check that follows covers only the members that are marked as within it. On 36 measured adiabatic electron affinities of transition metals' compounds (mostly oxides and carbonyls, with only two halides), ωB97M-V is off by a mean of 0.20 eV (9.8%), which passes the limit of 12% that was set beforehand, as do its trends."], "members": [{"member": "ZrO", "note": "It's within the check. The methods disagree on the spin of ZrO: the triplet is lower in PBE0-D3(BJ) and r²SCAN-D4, by up to 0.09 eV. The relaxed ZrO is taken as the singlet in every method. In ωB97M-V, ZrO is a mixture of spins (⟨S²⟩ is 0.49, against 0.00 for a pure singlet), and no energy is corrected for that.", "ωB97M-V": 1.12, "PBE0-D3(BJ)": 1.13, "r²SCAN-D4": 1.08, "B2GP-PLYP-D3(BJ)": 1.08, "CCSD(T)": 1.2}, {"member": "ZrOCl", "note": "In ωB97M-V, ZrOCl⁻ is a mixture of spins (⟨S²⟩ is 0.15, against 0.00 for a pure singlet), and no energy is corrected for that.", "ωB97M-V": 1.56, "PBE0-D3(BJ)": 1.48, "r²SCAN-D4": 1.46, "B2GP-PLYP-D3(BJ)": 1.46, "CCSD(T)": 1.73}, {"member": "ZrOCl2", "ωB97M-V": 2.01, "PBE0-D3(BJ)": 2.05, "r²SCAN-D4": 2.11, "B2GP-PLYP-D3(BJ)": 2.03, "CCSD(T)": 2.06}], "agreement": {"margin": 0.05, "all methods": {"on_each_member's_sign": {"agree": 3, "disagree": 0}, "on_each_pair's_order": {"agree": 3, "disagree": 0}}, "PBE0-D3(BJ) against ωB97M-V": {"on_each_member's_sign": {"agree": 3, "disagree": 0}, "on_each_pair's_order": {"agree": 3, "disagree": 0}, "mean_difference": -0.01, "mean_absolute_difference_as_percent_of_the_mean_size": 2.8, "mean_absolute_difference_in_changes_between_members_as_percent_of_their_mean_size": 13.5}, "r²SCAN-D4 against ωB97M-V": {"on_each_member's_sign": {"agree": 3, "disagree": 0}, "on_each_pair's_order": {"agree": 3, "disagree": 0}, "mean_difference": -0.0133, "mean_absolute_difference_as_percent_of_the_mean_size": 5.1, "mean_absolute_difference_in_changes_between_members_as_percent_of_their_mean_size": 22.5}, "B2GP-PLYP-D3(BJ) against ωB97M-V": {"on_each_member's_sign": {"agree": 3, "disagree": 0}, "on_each_pair's_order": {"agree": 3, "disagree": 0}, "mean_difference": -0.04, "mean_absolute_difference_as_percent_of_the_mean_size": 3.4, "mean_absolute_difference_in_changes_between_members_as_percent_of_their_mean_size": 13.5}, "CCSD(T) against ωB97M-V": {"on_each_member's_sign": {"agree": 3, "disagree": 0}, "on_each_pair's_order": {"agree": 3, "disagree": 0}, "mean_difference": 0.1, "mean_absolute_difference_as_percent_of_the_mean_size": 6.4, "mean_absolute_difference_in_changes_between_members_as_percent_of_their_mean_size": 13.5}}}, {"quantity": "the peak of the total cross section for ionisation by electrons, in Å²", "methods_and_checks": ["The binary-encounter-Bethe (BEB) model, on PySCF's Hartree–Fock orbitals with its threshold moved to DFT's ionisation energy, or on G₀W₀'s levels from ωB97X-D3(BJ). Both have core potentials beyond Ne. On 1 measured peak cross section of a transition metal's compound, BEB on Hartree–Fock's levels is off by 0.30 Å² (2.0%), but that is too few to judge."], "members": [{"member": "ZrO", "note": "The methods disagree on the spin of ZrO: the triplet is lower in PBE0-D3(BJ) and r²SCAN-D4, by up to 0.09 eV. The relaxed ZrO is taken as the singlet in every method. In ωB97M-V, ZrO is a mixture of spins (⟨S²⟩ is 0.49, against 0.00 for a pure singlet), and no energy is corrected for that.", "BEB on Hartree–Fock's levels": 7.35, "BEB on G₀W₀'s levels": 7.66}, {"member": "ZrOCl", "BEB on Hartree–Fock's levels": 9.16, "BEB on G₀W₀'s levels": 10.5}, {"member": "ZrOCl2", "BEB on Hartree–Fock's levels": 11.3, "BEB on G₀W₀'s levels": 12.6}], "agreement": {"BEB on G₀W₀'s levels against BEB on Hartree–Fock's levels": {"on_each_member's_sign": {"agree": 3, "disagree": 0}, "on_each_pair's_order": {"agree": 3, "disagree": 0}, "mean_difference": 0.983, "mean_absolute_difference_as_percent_of_the_mean_size": 10.6, "mean_absolute_difference_in_changes_between_members_as_percent_of_their_mean_size": 26.1}}}, {"quantity": "the mean static electronic polarisability, in Å³", "methods_and_checks": ["ωB97M-V without its VV10 term, in PySCF, with all electrons in x2c-TZVPPall and diffuse functions. The polarisability is the electronic part alone, from the dipole in small static fields. The check that follows covers only the members that are marked as within it. On 16 measured polarisabilities (of hydrides, halides, three metallocenes and OsO4), ωB97M-V is off by a mean of 0.31 Å³ (3.6%), which passes the limit of 6% that was set beforehand, as do its trends."], "members": [{"member": "ZrO", "note": "The methods disagree on the spin of ZrO: the triplet is lower in PBE0-D3(BJ) and r²SCAN-D4, by up to 0.09 eV. The relaxed ZrO is taken as the singlet in every method. In ωB97M-V, ZrO is a mixture of spins (⟨S²⟩ is 0.49, against 0.00 for a pure singlet), and no energy is corrected for that.", "ωB97M-V": 14.7}, {"member": "ZrOCl", "note": "It has no value, since the dipole didn't change linearly with the field."}, {"member": "ZrOCl2", "ωB97M-V": 9.97}]}]}